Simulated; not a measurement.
{"formula": "Li3CeSc2Se6", "space_group": "C2/m", "property": "magnetic ground state among collinear orders", "method": {"name": "r²SCAN", "program": "dft", "known_error": "On compounds of Ce, Yb and the actinides in our tests, it told rightly whether a magnet has a net moment or is an antiferromagnet in 29 of 41, and gave moments to 30 of 43 that have no magnetic order. Its competing phases and elements may have used any of our builds. Put on one zero, their energies agreed within 0.13 meV per atom in nine of ten, but about one magnetic run in fifty ended in another state."}, "notes": ["The moments are spins alone, and a site's is that within a sphere whose radius is about 0.4 of its atom's shortest bond.", "r²SCAN leaves the 4f electron of trivalent Ce at the Fermi level, which can make an insulator a metal. A partly filled 4f shell has several states in r²SCAN, and a calculation can end in one that is up to 0.1 eV per atom above the lowest.", "Beside the open 4f shell of trivalent Ce, Eu or Yb, the gap in r²SCAN usually opens at the 4f levels, and was 4 to 8 times too narrow in our tests on five oxides.", "The moment on Ce is the spin alone, without the orbital moment, which opposes the spin and is usually larger."], "caution": "Some of these results are doubtful; see the notes after them.", "values": {"magnetic_order": "ferromagnetic", "kind_of_order_is_decided_in_this_method": false, "net_moment_μB_per_formula_unit": 1.0, "magnetisation_T": 0.044, "site_moments_μB": {"Ce": 1.01}, "list_of_orders": [{"order": "parallel spins", "energy_meV_per_magnetic_atom": 0}, {"order": "spins opposed in all of the Ce–Ce pairs at 6.84 Å and none at 6.93 Å", "energy_meV_per_magnetic_atom": 0.0}, {"order": "spins opposed in none of the Ce–Ce pairs at 6.84 Å and 2/3 at 6.93 Å", "energy_meV_per_magnetic_atom": 0.3}, {"order": "spins opposed in all of the Ce–Ce pairs at 6.84 Å and 2/3 at 6.93 Å", "energy_meV_per_magnetic_atom": 0.3}]}, "structure": {"cell": {"a": 6.923, "b": 11.999, "c": 6.838, "beta": 109.72}, "sites": [["Li", "2a", 0, 0, 0], ["Li", "4g", 0, 0.3315, 0], ["Ce", "2d", 0, 0.5, 0.5], ["Sc", "4h", 0, 0.1668, 0.5], ["Se", "4i", 0.227, 0, 0.7481], ["Se", "8j", 0.2406, 0.1778, 0.2551]], "relaxed_in": "r²SCAN", "starting_structure": "a calculated one from the Alexandria database"}, "ground_state": {"method": "r²SCAN", "program": "dft", "energy_above_hull_meV_per_atom": 16}, "notes_on_the_results": {"notes": ["By their coarse meshes of k-points, the list's energies can be several meV off.", "The lowest orders that were compared lie within 1 meV per magnetic atom of each other, so in this method the crystal would order only below about 10 K, if at all, unless other pairs of spins couple more strongly.", "The magnetic order is undecided, since the lowest states are too close to rank with confidence. One of them has opposed spins and no net moment, and the values are for another.", "This is the lowest state found from seven collinear starts. The list's distances and energies, per Ce, are from rougher runs with fewer k-points, on the structure relaxed from parallel spins. With the full k-points, and relaxed only where that promised a gain, the best other state lies within 0.1 meV per Ce of it. The list leaves out the state without moments, which lies at +615."]}}